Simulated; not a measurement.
{"formula": "Ti2ZnSb3", "space_group": "P-4m2", "property": "orbital make-up of the electronic states", "method": {"name": "r²SCAN, with Löwdin's projections of the states", "program": "our DFT code", "known_error": "In our tests on 61 crystals, our DFT code and VASP agreed within 0.05 eV on a centre and 1 point on a share nine times in ten, but another choice of orbitals often changes a share by 10 to 60% of itself, and typically moves a centre by 0.1 eV, or by 0.3 for an early metal's d and 0.7 for a metal's p."}, "notes": ["Our DFT code projects the states on free atoms' orbitals, made orthogonal by Löwdin's method, and our own script averages over energy, so counts and shares are approximate.", "A shell's centre is the mean energy of the middle 80% of its filled states, over all its element's atoms, and its marks are the means around their 10% and 90% points. Its count includes its share of the bonds, so a formally empty shell has one too.", "In our tests against measurement (in arXiv:1505.05245 and arXiv:2007.11150), r²SCAN put the d states of Zn and Cd 1.6 to 3.2 eV too high.", "Energies are from the Fermi level, and states are counted down to −17 eV. A shell may have gaps between its marks, so its centre is a mean and needn't be a level. Weight in a distant band can pull a mark far out, and the centre too.", "Densities of states are of both spins, and are converged to about 5%, except beside narrow peaks and in dips. Those at the Fermi level are averaged over about 0.1 eV, so beside a steep edge they take in its tail.", "The rest of the states lies in shells that aren't named, such as most elements' outer s, or in no orbital, as between the atoms. Most metals' empty p shells aren't projected on, so their neighbours' counts and shares take in part of that weight.", "These states are calculated without spin–orbit coupling, which would split Sb 5p."], "caution": "The crystal's structure or ground state is in some doubt; see the notes after the results.", "structure": {"cell": {"a": 3.826, "c": 8.281}, "sites": [["Ti", "2g", 0, 0.5, 0.2637], ["Zn", "1a", 0, 0, 0], ["Sb", "1b", 0.5, 0.5, 0], ["Sb", "2g", 0, 0.5, 0.6248]], "relaxed_in": "r²SCAN", "starting_structure": "a calculated one, made by putting other elements into a structure from the Materials Project or the Crystallography Open Database and relaxing it with the learned potential PET-OMat"}, "values": {"filled_shells": {"Ti 3d": {"electrons_per_atom": 3.0, "centre_eV": -1.49, "lower_mark_eV": -5.1, "upper_mark_eV": -0.2}, "Zn 3d": {"electrons_per_atom": 10.0, "centre_eV": -7.57, "lower_mark_eV": -7.8, "upper_mark_eV": -7.3}, "Sb 5s": {"electrons_per_atom": 1.7, "centre_eV": -9.44, "lower_mark_eV": -11.3, "upper_mark_eV": -5.2}, "Sb 5p": {"electrons_per_atom": 3.7, "centre_eV": -3.0, "lower_mark_eV": -6.4, "upper_mark_eV": -0.9}}, "states_at_the_fermi_level_per_eV_per_atom": 0.55, "mean_states_per_eV_per_atom_in_ranges_from_the_fermi_level": {"−1.5 to 0 eV": 0.73, "−0.3 to 0 eV": 0.64, "0 to 0.3 eV": 0.53, "0 to 1.5 eV": 0.48}, "shares_at_the_fermi_level_percent": {"Ti 3d": 70, "Sb 5p": 17, "Sb 5s": 1, "the rest": 12}, "states_at_the_fermi_level_per_eV_per_atom_of_its_element": {"Ti 3d": 1.16, "Zn 3d": 0.015, "Sb 5s": 0.006, "Sb 5p": 0.19}}, "ground_state": {"method": "r²SCAN", "program": "our DFT code", "energy_above_hull_meV_per_atom": 41, "magnetic_order": "antiferromagnetic", "kind_of_order_is_decided_in_this_method": false}, "notes_on_the_results": {"notes": ["Within 1.5 eV of the Fermi level the density of states, per eV and atom and averaged over about 0.1 eV, is highest (1.00) at the lower end of that range. Within 1.5 eV of the Fermi level it is lowest (0.25) at +1.15 eV.", "The remaining notes are on the crystal's structure and ground state.", "The magnetic order is undecided, since the lowest states are too close to rank with confidence. DFT often gives a metal weak moments that the real one lacks, so this one's may not be real."]}, "run_times": {"this_property": ["Our DFT code, r²SCAN single point with density of states (12 atoms, 225 k-points, 1,224-point k-mesh for the density of states, spin-polarised): 2.7 min on 16 vCPUs (AMD EPYC)."]}}